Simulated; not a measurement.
{"title": "A matched pair for the selective deposition of Ru: Ru(PhEt)(Et-chd), with SiMe₃(NMe₂) as the inhibitor, on Ru(0001) and on SiOCH", "precursor": "Ru(PhEt)(Et-chd) [(1-ethyl-1,4-cyclohexadiene)(ethylbenzene)ruthenium]", "inhibitor": "SiMe₃(NMe₂) [(dimethylamino)trimethylsilane]", "co-reactant": "H₂ [hydrogen]", "series": ["Selective deposition: each precursor, after SiMe₃(NMe₂) [(dimethylamino)trimethylsilane], on two surfaces. The first is bare Ru(0001), and the second is methylated amorphous SiO₂ (a model of SiOCH), with 2.8 Si–CH₃ and 1.4 OH per nm²", "Selective deposition: Ru(PhEt)(Et-chd) [(1-ethyl-1,4-cyclohexadiene)(ethylbenzene)ruthenium], after each inhibitor, on two surfaces. The first is bare Ru(0001), and the second is methylated amorphous SiO₂ (a model of SiOCH), with 2.8 Si–CH₃ and 1.4 OH per nm²"], "method": "Plane-wave PAW DFT, on periodic slabs. Learned potentials quenched any glass and proposed the poses and paths, and r²SCAN+rVV10 refined the lowest, so it gives the structures, bond lengths and charges. The other functionals' energies are single points on those structures, with hybrids only where the slab has a gap. A lower pose or path may exist, and only a few sorts of first reaction were searched. On a layer those were up to three sorts at what is left of the surface, and one attack on the inhibitor.", "known_errors": "Such calculations failed our test of whether they predict a measured selectivity. A kinetic rule, which we fixed beforehand, turned their energies into a call of growth on one surface, on the other, or with no selectivity. It was right for 22 of 50 published cases (44%), where always saying “no selectivity” is right for 25. Of the 25 selective cases it got 6 and had 3 backwards, and it called 9 of the other 25 selective. Where all the functionals agreed it was right for 19 of 38. On 24 further cases it got 11, as does that same guess. This tests the slabs, the energies and that rule together, and says nothing of any one energy's accuracy. The simpler comparisons of rates that are given here weren't tested themselves, and neither they nor the methods' agreement should be read as a forecast of whether or where a film grows. Each surface is one small, ideal patch, which is taken to stay as it is. A rate is that of the most reactive site that was found, however scarce, so a face with few such sites can seem as reactive as one with many. Steps, grain boundaries, dirt, later reactions, the precursor's decomposition in the gas and the growth of nuclei are left out, so a ratio of first steps' rates isn't a film's selectivity. This method's transition states missed our check against measurements: r²SCAN+rVV10 put 18 of 19, mostly of small molecules on silicon and metals, lower against the gas than experiments do, and was off by 0.38 eV on average (76% of their mean size, or 3.7 decades in a rate at 250 °C), and rev-vdW-DF2 by 0.30 eV (59%). A second check judged r²SCAN+rVV10's mean errors by pass marks that we fixed beforehand. Its measurements are mostly of small molecules, and its desorptions mostly of weakly bound ones, near 200 K. The 55 free-energy barriers to desorption from metals were 22% off, mostly too high, which passes, but is no better than guessing one value for all (rev-vdW-DF2 was 30% off, mostly too low, and misses). Without Au and Ag r²SCAN+rVV10's error is 32%, which would miss. The 31 on bare oxides and graphite were 18% off, which passes (rev-vdW-DF2 was 29% off, and misses). The 20 prefactors of desorption were 1.5 decades off, mostly too high, which only just passes, but is no better than guessing one value for all. The 16 free-energy barriers to a first reaction on metals were 26% off, mostly too low, which misses (rev-vdW-DF2 was 26% off, mostly too low, and misses). The 14 free-energy barriers to a layer's decomposition on metals were 51% off, mostly too high, which misses, and is no better than guessing one value for all (rev-vdW-DF2 was 50% off, and misses). The worst was four times too high, in a perfect layer that left its fragments no free site, and 3 more layers gave no value. The 10 chances that a precursor reacts at a collision were 4.2 decades off, too high in 8, which misses, and is no better than guessing one value for all (rev-vdW-DF2 was 4.0 decades off, too high in 8, and misses). About half of those references are our estimates from the dose that saturates a face, whereas the calculation is for its best site. The 12 chances that H₂ or CH₄ reacts at a collision with a metal were 1.6 decades off, too high in 12, which passes (rev-vdW-DF2 was 1.0 decades off, too high in 10, and passes). The 43 full layers' densities were 27% off, which misses. On metals the outcome was right for 42 of 43 molecules that react on heating, and 18 of 27 that leave whole, which misses. Another 5 of its slowest cases hadn't ended. No rate was checked for a precursor of Mo, Ru or Hf, on a native oxide, or for any precursor on a layer. The SiOCH slab may not be in its lowest form. ", "definitions": "Energies are electronic ones, in eV, with no zero-point term. A binding energy, a top and a reaction energy count from the surface and the molecule apart, and are negative where they lie lower. A reaction's top is its highest saddle, or what stands in for one, and its products may lie higher still. Its barrier is that top above the whole molecule's bound state, as it's given. No barrier was searched between that state and the gas or a path's start, so the desorption barrier is taken as the binding's size. A reaction's values are those of the site where its path was followed, and its product may lie lower at another. A table of the fastest reaction's rates takes each method's own fastest at each temperature. But on a layer each reaction's way in from the gas was followed too, and gives the top where it's the harder step. A layer's loss counts from the intact layer, with any co-reactant apart. It's that of one of the better-held molecules, so a weaker one may go sooner, and the last ones later. A method that has no value for it is given r²SCAN+rVV10's in the fates. Those and the uptakes are a freshly dosed layer's, before any co-reactant. A star marks what is bound to the surface, and ·H a molecule or ligand that has taken up a hydrogen.", "rates": {"about": "Rates are by transition-state theory, from each named method's energies on r²SCAN+rVV10's structures, with a value for each temperature. The spread is the range of the methods' logarithms. rev-vdW-DF2 and optB88-vdW are close kin, so their agreement shows little. Gases are ideal, with their translation, rigid rotation, symmetry number and spin. Calculated vibrations are r²SCAN+rVV10's harmonic ones, of the whole molecule and of the surface's light atoms that it engages. A small imaginary one counts as real, and any under 50 cm⁻¹ is raised to that. Vibrations from the clean face are r²SCAN+rVV10's harmonic ones for the same sort of state without the inhibitor, so they leave out any entropy that crowding takes. Estimated vibrations come from a rule of ours, which turns a gas's rigid motions into soft vibrations and is fitted to calculated ones, so their prefactors are only typical ones. On 919 calculated states, most of them outside that fit, it misses the free energy's thermal part by 12% on average (about 13-fold in a rate at 280 °C), and by far more with bulky ligands, so it's shifted to match a like calculated state where there is one. For a bulky precursor that is bonded or reacting on an insulator's layer, that shift instead comes from fits of ours to how tightly its structure is held, made on about 4,000 calculated states. With each face left out in turn, they miss those states' thermal part by 5% on average (about threefold in a rate at 250 °C). They're less sure in the most crowded states, and at a top that is no saddle. On a conductor's layer the same fits are used, and are less sure, since they were made on insulators. They're corrected there by half of their mean miss on the clean face, for that precursor or else for others. Every site is taken to cover 0.2 nm², to match the calculated one, to ignore its neighbours and to trap each molecule that strikes it while it's empty. Desorption follows from that by detailed balance. “At once” marks a constant over kT/h, about 10¹³ s⁻¹, where this theory fails and no spread is given. A reaction's rate is how fast an unreacted site is converted for good, if that were its only reaction. A product can fall back until its by-product leaves, or until a further step uses it up, which is assumed to take a second. Only the time that a site spends unreacted is counted, so a rate can exceed that step's. A layer's group that leaves as a molecule counts as lost only once it's in the gas. An H atom that splits off an arriving molecule on a metal is assumed not to return. The rate includes the wait for a molecule, so it can't exceed the collisions, and methods that all reach that limit may still differ on the barrier. Tunnelling, other conformers and a weakly bound molecule's free gliding are left out, so the spread isn't the whole error. These are single steps on an ideal face, and not rates of growth.", "celsius": [150, 250, 350], "pressures_Pa": {"precursor": 10, "inhibitor": 100, "co-reactant": 100}}, "surfaces": {"Ru(0001)": {"is": "bare Ru(0001)", "work_function_eV": {"r²SCAN+rVV10": 5.15}}, "SiOCH": {"is": "methylated amorphous SiO₂ (a model of SiOCH), with 2.8 Si–CH₃ and 1.4 OH per nm²", "note": "This is one patch of 1.5 nm² of one glass, whose sites differ from each other and from other patches'. It has strained small rings, and hollows about 5 Å deep. Its methyls are all on top, where a real low-k film also has them inside, and often pores.", "slab's_band_edges_from_the_vacuum_eV": {"r²SCAN+rVV10": {"highest_filled": -7.73, "lowest_empty": -1.43}, "HSE06-D3(BJ)": {"highest_filled": -8.57, "lowest_empty": -1.24}}}}, "precursor_on_the_clean_surfaces": {"Ru(0001)": {"cell": "1.01 nm², 64 atoms before the gas, 3×3 k-points and 510 eV", "doubts": ["Some of these results are doubtful; see the notes after them."], "whole_molecule": {"held_by": "4 bonds between its Ru and the face's Ru and 4 bonds between its C and the face's Ru", "shortest_distances_Å": {"its Ru to the face's Ru": 2.38, "its C to the face's Ru": 2.14}, "its_most_stretched_bond": "Ru–C, by 91%", "bader_charge_of_the_bound_molecule_e": -0.54, "binding_energy_eV": {"r²SCAN+rVV10": -3.4, "rev-vdW-DF2": -2.82, "optB88-vdW": -2.79, "spread": "0.61 eV (18%)"}, "vibrations": "calculated", "desorption": {"log10_prefactor_per_second_at_250_C": 18.6, "log10_rate_constant_per_second": {"r²SCAN+rVV10": [-23.3, -15.2, -9.8], "rev-vdW-DF2": [-16.3, -9.6, -5.1], "optB88-vdW": [-16.0, -9.3, -4.9], "spread": [7.3, 5.9, 4.9]}}}, "fastest_reaction_by_r²SCAN+rVV10_at_250_C": {"equation": "Ru(PhEt)(Et-chd) → Ru(PhEt)* + Et-chd*", "doubts": ["Some of these results are doubtful; see the notes after them."], "sort": "scission of its Ru–Et-chd bond", "lengths_at_its_top_Å": {"Ru–C, parting": 2.86}, "bader_charge_of_the_gas's_atoms_at_its_end_e": -0.43, "reaction_energy_eV": {"r²SCAN+rVV10": -4.92, "rev-vdW-DF2": -4.2, "optB88-vdW": -4.24, "spread": "0.72 eV (15%)"}, "vibrations": "calculated", "log10_prefactor_per_second_at_250_C": 14.5, "notes_on_the_results": {"doubts": ["Its saddle is that of one stage of the reaction, and wasn't joined to the reactants and the product, so a higher one may lie on the way.", "On its path the molecule comes near its periodic image, so the values include that contact."]}}, "notes_on_the_results": {"doubts": ["The bound molecule comes within 2.3 Å of its periodic image, so its energy includes that contact.", "The bound molecule has a bond far longer than in the gas (Ru–C, by 91%), so it's only loosely called whole. Its binding, and the barriers that count from it, are those of a molecule that has already opened or partly come apart."]}}}, "inhibitor_on_the_clean_surfaces": {"Ru(0001)": {"cell": "1.01 nm², 64 atoms before the gas, 3×3 k-points and 510 eV", "whole_molecule": {"held_by": "1 bond between its N and the face's Ru", "shortest_distances_Å": {"its N to the face's Ru": 2.35}, "its_most_stretched_bond": "Si–N, by 5%", "bader_charge_of_the_bound_molecule_e": 0.03, "binding_energy_eV": {"r²SCAN+rVV10": -1.45, "rev-vdW-DF2": -1.1, "optB88-vdW": -1.15, "spread": "0.35 eV (24%)"}, "vibrations": "calculated", "desorption": {"log10_prefactor_per_second_at_250_C": 18.7, "log10_rate_constant_per_second": {"r²SCAN+rVV10": [1.7, 5.0, 7.2], "rev-vdW-DF2": [5.9, 8.4, 10.0], "optB88-vdW": [5.3, 7.9, 9.6], "spread": [4.2, 3.4, 2.8]}}}, "fastest_reaction_by_r²SCAN+rVV10_at_250_C": {"equation": "SiMe₃(NMe₂) → C₅H₁₄NSi* + H*, by C–H scission", "doubts": ["Some of these results are doubtful; see the notes after them."], "sort": "scission of one of its C–H bonds", "lengths_at_its_top_Å": {"C–H, parting": 1.45}, "bader_charge_of_the_gas's_atoms_at_its_end_e": -0.6, "reaction_energy_eV": {"r²SCAN+rVV10": -2.25, "rev-vdW-DF2": -1.81, "optB88-vdW": -1.68, "spread": "0.57 eV (25%)"}, "vibrations": "calculated", "log10_prefactor_per_second_at_250_C": 12.0, "notes_on_the_results": {"doubts": ["Its reaction energy is that of a lower form of the product, to which no way was calculated."]}}, "other_reactions": [{"equation": "SiMe₃(NMe₂) → SiMe₃* + NMe₂*", "doubts": ["Some of these results are doubtful; see the notes after them."], "r²SCAN+rVV10": {"reaction_energy_eV": -2.14}, "notes_on_the_results": {"doubts": ["No path was found.", "On its path the molecule comes near its periodic image, so the values include that contact.", "Its reaction energy is that of a lower form of the product, to which no way was calculated."]}}]}, "SiOCH": {"cell": "1.45 nm², 109 atoms before the gas, 1×1 k-points and 540 eV", "whole_molecule": {"held_by": "1 hydrogen bond between its N and the face's H", "shortest_distances_Å": {"its N to the face's H": 1.68}, "bader_charge_of_the_bound_molecule_e": 0.08, "binding_energy_eV": {"r²SCAN+rVV10": -0.84, "rev-vdW-DF2": -0.79, "optB88-vdW": -0.98, "HSE06-D3(BJ)": -0.88, "ωB97M-V": -0.82, "spread": "0.19 eV (23%)"}, "vibrations": "calculated", "desorption": {"log10_prefactor_per_second_at_250_C": 18.2, "log10_rate_constant_per_second": {"r²SCAN+rVV10": [9.3, 11.0, 12.2], "rev-vdW-DF2": [9.9, 11.5, 12.6], "optB88-vdW": [7.6, 9.7, 11.0], "HSE06-D3(BJ)": [8.8, 10.6, 11.8], "ωB97M-V": [9.5, 11.2, 12.3], "spread": [2.3, 1.8, 1.6]}}}, "fastest_reaction_by_r²SCAN+rVV10_at_250_C": {"equation": "O–H* + SiMe₃(NMe₂) → O–SiMe₃* + HNMe₂", "sort": "exchange of its NMe₂ with the face's O–H", "lengths_at_its_top_Å": {"O–H, parting": 1.65, "H–N, forming": 1.05, "Si–O, forming": 2.31}, "reaction_energy_with_the_by_product_in_the_gas_eV": {"r²SCAN+rVV10": -1.0, "rev-vdW-DF2": -0.93, "optB88-vdW": -1.06, "HSE06-D3(BJ)": -1.07, "ωB97M-V": -1.02, "spread": "0.14 eV (14%)"}, "desorption_barrier_of_the_by_product_eV": {"r²SCAN+rVV10": 0.41, "rev-vdW-DF2": 0.4, "optB88-vdW": 0.57, "HSE06-D3(BJ)": 0.46, "ωB97M-V": 0.45, "spread": "0.17 eV (41%)"}, "vibrations": "calculated", "log10_prefactor_per_second_at_250_C": 11.9}}}, "inhibitor_layers": {"Ru(0001)": {"form": "a layer of SiC₅H₁₄N from SiMe₃(NMe₂), held by C–Ru and N–Ru bonds (SiMe₃(NMe₂) → SiC₅H₁₄N* + ½ H₂)", "molecules_in_the_cell": 3, "molecules_per_nm2": 1.9, "height_Å": 5.4, "bonds_to_the_face": {"C–Ru": {"for_each_molecule": 3.0, "mean_Å": 2.33}, "N–Ru": {"for_each_molecule": 1.0, "mean_Å": 2.34}}, "share_of_the_face_hidden_from_above": 0.8, "widest_opening_from_above_Å": 1.8, "widest_opening_with_one_missing_Å": 7.6, "energy_of_adding_the_first_eV": {"r²SCAN+rVV10": -1.65, "rev-vdW-DF2": -1.35, "optB88-vdW": -1.29, "spread": "0.36 eV (22%)"}, "loss_by_heat": {"equation": "C₅H₁₄NSi* → CH₂* + C₄H₁₂NSi*", "doubts": ["Only the scission of one of each molecule's Si–C bonds was searched. Its other bonds may part far sooner.", "Some of these results are doubtful; see the notes after them."], "reaction_energy_eV": {"r²SCAN+rVV10": -0.73, "rev-vdW-DF2": -0.68, "optB88-vdW": -0.59, "spread": "0.14 eV (19%)"}, "vibrations": "calculated and estimated", "log10_rate_of_crossing_its_top_per_molecule_per_second": {"r²SCAN+rVV10": [10.1, 10.6, 11.0], "rev-vdW-DF2": [10.3, 10.8, 11.1], "optB88-vdW": [9.4, 10.1, 10.5], "spread": [0.9, 0.7, 0.6]}, "notes_on_the_results": {"doubts": ["By r²SCAN+rVV10 at 250 °C its product mostly falls back, so its rate of crossing is an upper limit on its decomposing by this path.", "Another proposed path, which might be lower, came to nothing in DFT.", "In C₅H₁₄NSi* → CH₂* + C₄H₁₂NSi* nothing was followed to the gas. Its products were reached by no joined path, and may still lie far above their lowest places. So the molecule may decompose nearly as fast as it crosses that top.", "Its reaction energy is that of a lower form of the product, to which no way was calculated."]}}, "loss_by_H₂": {"equation": "C₅H₁₄NSi* + H₂ → SiMe₃(NMe₂) + H*", "doubts": ["Some of these results are doubtful; see the notes after them."], "reaction_energy_with_the_by_product_in_the_gas_eV": {"r²SCAN+rVV10": 0.61, "rev-vdW-DF2": 0.45, "optB88-vdW": 0.54, "spread": "0.16 eV (26%)"}, "vibrations": "calculated", "log10_rate_per_molecule_per_second": {"r²SCAN+rVV10": [-1.6, 2.5, 4.5], "rev-vdW-DF2": [1.6, 3.6], "optB88-vdW": [2.0, 3.4, 3.5]}, "notes_on_the_results": {"doubts": ["Its path passes through a minimum at -1.14 eV in r²SCAN+rVV10, and its rate includes the wait there, with another state's vibrations standing in for that minimum's.", "This is of H₂'s binding. The face has rearranged under the bound molecule, in that 2 of its Ru–C and 1 of its Ru–H bonds parted. The binding includes that, and no barrier to it was searched for.", "This is of H₂'s binding. The bound molecule has a bond far longer than in the gas (H–H, by 31%), so it's only loosely called whole.", "The layer is crowded, in that its weakest molecule gains 0.4 eV less than a lone one in r²SCAN+rVV10. Any one molecule's loss can relieve that, so a fast loss may only thin the layer."]}}}, "SiOCH": {"form": "a layer of SiC₃H₉ from SiMe₃(NMe₂), held by Si–O bonds, in place of some of the face's H (SiMe₃(NMe₂) + H* → SiC₃H₉* + C₂H₇N)", "doubts": ["Some of these results are doubtful; see the notes after them."], "molecules_in_the_cell": 1, "molecules_per_nm2": 0.7, "height_Å": 3.1, "bonds_to_the_face": {"Si–O": {"for_each_molecule": 1.0, "mean_Å": 1.65}}, "share_of_the_face_hidden_from_above": 0.2, "widest_opening_from_above_Å": 10.4, "face's_protons_left_in_the_cell": {"O–H": 1}, "energy_of_adding_the_first_eV": {"r²SCAN+rVV10": -1.0, "rev-vdW-DF2": -0.94, "optB88-vdW": -1.09, "HSE06-D3(BJ)": -1.1, "ωB97M-V": -1.03, "spread": "0.16 eV (16%)"}, "loss_by_H₂": {"equation": "C₃H₉Si* + H₂ → C₃H₁₀Si + H*", "reaction_energy_with_the_by_product_in_the_gas_eV": {"r²SCAN+rVV10": 1.37, "rev-vdW-DF2": 1.31, "optB88-vdW": 1.5, "HSE06-D3(BJ)": 1.38, "ωB97M-V": 1.38, "spread": "0.19 eV (14%)"}, "vibrations": "calculated", "log10_rate_per_molecule_per_second": {"r²SCAN+rVV10": [-27.3, -21.4, -17.4], "rev-vdW-DF2": [-26.5, -20.7, -16.8], "optB88-vdW": [-27.1, -21.2, -17.2], "HSE06-D3(BJ)": [-27.5, -21.5, -17.5], "ωB97M-V": [-28.8, -22.6, -18.4], "spread": [2.3, 1.9, 1.6]}}, "notes_on_the_results": {"doubts": ["The layer that we call full hides 20% of the face, not counting the face's own groups, and has an opening 10.4 Å wide. One more molecule can be added, and only our criterion on its energy stops the layer there."]}}}, "precursor_on_a_full_layer": {"Ru(0001)": {"note": "These take the layer as given, though r²SCAN+rVV10 doesn't show it to stay at 150 or 250 or 350 °C.", "cell": "1.57 nm², with 163 atoms in the slab and its layer, 2×2 k-points and a cutoff of 510 eV", "not_searched": ["No attack on the inhibitor was searched, since none of the usual sorts suits it and this precursor."], "whole_molecule": {"held_by": "no bond or hydrogen bond, going by distances", "shortest_distances_Å": {"its H to an inhibitor's H": 2.23}, "height_of_its_Ru_above_the_undisturbed_layer's_highest_heavy_atom_Å": 2.5, "bader_charge_of_the_bound_molecule_e": 0.0, "binding_energy_eV": {"r²SCAN+rVV10": -0.78, "rev-vdW-DF2": -0.66, "optB88-vdW": -0.95, "spread": "0.29 eV (37%)"}, "vibrations": "estimated", "desorption": {"log10_prefactor_per_second_at_250_C": 19.1, "log10_rate_constant_per_second": {"r²SCAN+rVV10": [11.1, 12.7, "at once"], "rev-vdW-DF2": [12.5, "at once", "at once"], "optB88-vdW": [9.1, 11.0, 12.3], "spread": [3.4, null, null]}}}}, "SiOCH": {"cell": "1.45 nm², with 121 atoms in the slab and its layer, 1×1 k-points and a cutoff of 540 eV", "doubts": ["Some of these results are doubtful; see the notes after them."], "not_searched": ["No attack on the inhibitor was searched, since none of the usual sorts suits it and this precursor.", "The clean face's reaction O–H* + Ru(PhEt)(Et-chd) → O–Ru(Et-chd)(PhEt·H)* wasn't searched here."], "whole_molecule": {"held_by": "no bond or hydrogen bond, going by distances", "shortest_distances_Å": {"its H to the face's O": 2.59}, "height_of_its_Ru_above_the_undisturbed_layer's_highest_heavy_atom_Å": 0.7, "bader_charge_of_the_bound_molecule_e": 0.01, "binding_energy_eV": {"r²SCAN+rVV10": -0.79, "rev-vdW-DF2": -0.76, "optB88-vdW": -1.1, "HSE06-D3(BJ)": -0.92, "ωB97M-V": -0.9, "spread": "0.34 eV (43%)"}, "vibrations": "estimated", "desorption": {"log10_prefactor_per_second_at_250_C": 19.1, "log10_rate_constant_per_second": {"r²SCAN+rVV10": [11.0, 12.5, "at once"], "rev-vdW-DF2": [11.4, 12.9, "at once"], "optB88-vdW": [7.3, 9.5, 11.1], "HSE06-D3(BJ)": [9.4, 11.3, 12.5], "ωB97M-V": [9.6, 11.5, 12.7], "spread": [4.1, 3.4, null]}}}, "fastest_reaction_by_r²SCAN+rVV10_at_250_C": {"equation": "O–H* + Ru(PhEt)(Et-chd) → O–Ru(PhEt)(Et-chd·H)*", "doubts": ["Some of these results are doubtful; see the notes after them."], "sort": "addition of the face's O–H to its Et-chd ligand and its Ru", "lengths_at_its_top_Å": {"O–H, parting": 1.4, "H–C, forming": 1.4, "Ru–O, forming": 2.31}, "reaction_energy_eV": {"r²SCAN+rVV10": -0.14, "rev-vdW-DF2": 0.04, "optB88-vdW": -0.48, "HSE06-D3(BJ)": -0.05, "ωB97M-V": -0.26, "spread": "0.52 eV (371%)"}, "vibrations": "estimated", "log10_prefactor_per_second_at_250_C": 12.8, "notes_on_the_results": {"doubts": ["By r²SCAN+rVV10 at 250 °C its product mostly falls back, so its rate rests on the assumed further step, and would be higher if that is quicker."]}}, "other_reactions": [{"equation": "Ru(PhEt)(Et-chd) → Ru(PhEt)* + Et-chd", "r²SCAN+rVV10": {"reaction_energy_with_the_by_product_in_the_gas_eV": 3.24}, "notes_on_the_results": {"doubts": ["It rises to its products, with no saddle.", "In the learned potential its products didn't keep the equation's bonds while they lay together on the surface, so only their energy apart is given."]}}], "notes_on_the_results": {"doubts": ["The bound precursor comes within 3.0 Å of its periodic image, so its energy includes that contact."]}}}, "precursor_on_a_layer_with_one_molecule_missing": {"Ru(0001)": {"note": "These take the layer as given, though r²SCAN+rVV10 doesn't show it to stay at 150 or 250 or 350 °C.", "cell": "1.57 nm², with 142 atoms in the slab and its layer, 2×2 k-points and a cutoff of 510 eV", "not_searched": ["No attack on the inhibitor was searched, since none of the usual sorts suits it and this precursor."], "whole_molecule": {"held_by": "bonding of its C to the face's Ru, bonding of its Ru to the face's Ru and bonding of its H to the face's Ru", "shortest_distances_Å": {"its Ru to the face's Ru": 2.69, "its C to the face's Ru": 2.15}, "height_of_its_Ru_above_the_undisturbed_layer's_highest_heavy_atom_Å": -2.3, "bader_charge_of_the_bound_molecule_e": -0.71, "binding_energy_eV": {"r²SCAN+rVV10": -1.73, "rev-vdW-DF2": -1.19, "optB88-vdW": -1.22, "spread": "0.54 eV (31%)"}, "vibrations": "estimated", "desorption": {"log10_prefactor_per_second_at_250_C": 21.7, "log10_rate_constant_per_second": {"r²SCAN+rVV10": [1.6, 5.5, 8.1], "rev-vdW-DF2": [8.1, 10.7, 12.5], "optB88-vdW": [7.8, 10.4, 12.2], "spread": [6.5, 5.2, 4.4]}}}}, "SiOCH": "The cell holds one molecule, so this is the clean surface."}, "comparison": {"about": "These are calculated steps on ideal slabs, and no forecast of whether or where a film grows, even where the methods agree. A rule that we built on such steps called 22 of 50 published cases of selective deposition rightly (44%), where always saying “no selectivity” gets 25. What follows comes from the same states as the rates above. The precursor's uptake is how often an empty site gains it for at least a second. Where the bound molecule stays that long, every collision is assumed to count, less any that a calculated saddle before that state turns back. Otherwise it's the collisions times the chance of its likeliest reaction that leaves its central atom there. It has a range where a product can fall back or carry that atom off, or where the whole molecule, if it ignored its neighbours, would fill most sites but leaves within a second, as the further step that uses that state up takes a second or no time. Where r²SCAN+rVV10 has a by-product leave within that second, its calculated exit is the further step, and gives no range. By our own criterion the inhibitor stays where a lone molecule takes the layer's form within 100 s at 100 Pa, and then can't return to the gas within a second. A form that loses an H to a metal, or an acidic one to a bare metallic nitride's N or a metal's adsorbed O (whose hop to the metal is assumed), stays instead unless it's over 0.2 eV uphill in free energy, with that H adsorbed or gone as H₂ at 0.1 Pa, and always where we lack the H's energy. The layer is then taken to be complete, unless heat removes one of its molecules, or takes one over the top of a scission on a metal (other than a β hydrogen's), within a second, which may only thin it, and the precursor then has no rate. Nor has it where a form that wouldn't last crosses such a top, or loses one of two fragments other than H, sooner than it returns to the gas. Otherwise, where no form stays the surface is taken to be clean, though a few molecules may still break there, and where only another form does, whose layer wasn't calculated, the precursor has no rate. A layer is full by our own cut-off on what a further molecule gains, and a missing molecule's site is as it was before the inhibitor came. Further bonds, cross-links and reactions of a molecule's leftover ligands are left out, and only a few sorts of loss were searched. A form that has given off a by-product is assumed not to return, though on a hydroxylated oxide it might, by taking a neighbouring OH's proton.", "the_inhibitor's_fate": {"Ru(0001)": {"note": "These leave out a possible way of decomposing, which wasn't searched.", "r²SCAN+rVV10": ["thins or decomposes", "thins or decomposes", "thins or decomposes"], "rev-vdW-DF2": ["thins or decomposes", "thins or decomposes", "thins or decomposes"], "optB88-vdW": ["thins or decomposes", "thins or decomposes", "thins or decomposes"]}, "SiOCH": {"note": "These leave out its decomposition, which has no calculated rate.", "r²SCAN+rVV10": ["stays", "stays", "stays"], "rev-vdW-DF2": ["stays", "stays", "stays"], "optB88-vdW": ["stays", "stays", "stays"], "HSE06-D3(BJ)": ["stays", "stays", "stays"], "ωB97M-V": ["stays", "stays", "stays"]}}, "log10_of_the_precursor's_uptake_on_Ru(0001)_over_that_on_SiOCH": {"without the inhibitor": {"r²SCAN+rVV10": ["11.9 to 14.0", "10.9 to 15.0", "10.1 to 15.8"], "rev-vdW-DF2": ["13.2 to 15.8", "11.9 to 16.6", "11.0 to 17.1"], "optB88-vdW": ["8.7 to 10.7", "8.3 to 12.4", "7.9 to 13.6"], "spread": [5.1, 4.2, 3.5]}}, "at_250_C": {"the inhibitor": "By r²SCAN+rVV10, on Ru(0001) the inhibitor thins or decomposes, and on SiOCH it stays. On Ru(0001) heat breaks up a better-held molecule of the layer in very roughly 10^-11 s (C₅H₁₄NSi* → CH₂* + C₄H₁₂NSi*, -0.7 eV), though its fragments may rejoin. What that leaves can differ from the calculated gap. On Ru(0001) H₂ removes a better-held molecule of the layer in about 10^-3 s (C₅H₁₄NSi* + H₂ → SiMe₃(NMe₂) + H*, +0.6 eV), which may only thin it, as it's crowded. What that leaves can differ from the calculated gap. On SiOCH one more molecule would still lower the free energy, by about 0.4 eV, so a real layer may be denser, and may block better. On SiOCH the layer that we call full hides only 20% of the face, not counting any groups of the face's own. On SiOCH no rate is given for the layer's loss by heat.", "without the inhibitor": "By r²SCAN+rVV10, on Ru(0001) the precursor binds by 3.4 eV and stays, and is assumed to be taken up at every collision, which is an upper limit, as any barrier on its way in is left out. On Ru(0001) its bound state already has a bond far longer than in the gas, and so is partly reacted. On SiOCH the precursor is taken up by reacting (O–H* + Ru(PhEt)(Et-chd) → O–Ru(PhEt)(Et-chd·H)* (one of its paths)), at under 10^-10 s⁻¹, or at about 10^-7 s⁻¹ if the product of another path (O–H* + Ru(PhEt)(Et-chd) → O–Ru(Et-chd)(PhEt·H)*), which can fall back, is used up at once. On SiOCH that reaction may have an easier way than the one that is given, so the rate may be too low. On SiOCH the uptake leaves out one more reaction, which has no sound top, and is probably slower. Its calculated uptake is at least tenfold faster on Ru(0001) by all 3 methods."}}, "run_times": {"about": "Measured hours of all the calculations that this pair draws on, most of which other records share. A card is a GPU.", "programs": ["dft", "dft", "PET-MAD-S 1.6.0", "simple-dftd3 1.7"], "r²SCAN+rVV10": {"core_hours": 1920.6}, "rev-vdW-DF2": {"core_hours": 127.98}, "optB88-vdW": {"core_hours": 142.51}, "HSE06-D3(BJ)": {"core_hours": 0.25, "card_hours": 0.18}, "ωB97M-V": {"core_hours": 0.68, "card_hours": 0.39}, "searches, and other runs": {"core_hours": 711.75, "card_hours": 0.24}}}